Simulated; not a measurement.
{"formula": "Zr2IrGa3", "space_group": "Cm", "property": "relaxed structure and formation energy", "method": {"name": "r²SCAN", "program": "dft", "known_error": "On alloys and other crystals with few anions or none in our tests, it missed measured formation enthalpies by 0.05 eV per atom and volumes by 1.5% on average. Its competing phases and elements may have used any of our builds. Put on one zero, their energies agreed within 0.13 meV per atom in nine of ten, but about one magnetic run in fifty ended in another state."}, "notes": ["A learned potential took the relaxation's first steps, and DFT finished it. No distortion of lower symmetry was looked for, except any that an order of spins or orbitals brings, so the crystal may be unstable against one.", "The values with spin–orbit coupling rest on a further run, with no atom moved. All the others leave it out.", "The hull is built from a list of measured and predicted phases of these elements, in the same method. Most of those were relaxed by a learned potential and then loosely by DFT, which in a few left the potential's cell as it was.", "In our tests the cohesive energies of 22 transition metals missed by 0.4 eV per atom on average, and a compound carries its elements' errors in proportion.", "The states at the Fermi level are averaged over about 0.1 eV.", "A label such as Zr1 counts that element's sites, in the structure's order.", "The formation energy is relative to ω-Zr (lower in r²SCAN than its usual form), fcc Ir and α-Ga.", "Our list of phases has no other structure of this formula, so none was compared."], "structure": {"cell": {"a": 9.872, "b": 4.28, "c": 6.527, "beta": 130.9}, "sites": [["Zr", "2a", 0, 0, 0], ["Zr", "2a", 0.0822, 0, 0.5868], ["Ir", "2a", 0.3694, 0, 0.5875], ["Ga", "2a", 0.3725, 0, 0.1912], ["Ga", "2a", 0.697, 0, 0.9704], ["Ga", "2a", 0.7034, 0, 0.4117]], "relaxed_in": "r²SCAN", "before_relaxation": {"source": "a calculated one from the Alexandria database", "space_group": "Cm", "cell": {"a": 9.936, "b": 4.33, "c": 6.527, "beta": 130.77}, "sites": [["Zr", "2a", 0, 0, 0], ["Zr", "2a", 0.0793, 0, 0.5834], ["Ir", "2a", 0.3678, 0, 0.5872], ["Ga", "2a", 0.3714, 0, 0.1885], ["Ga", "2a", 0.6959, 0, 0.9676], ["Ga", "2a", 0.7028, 0, 0.4126]]}}, "values": {"formation_energy_eV_per_atom": -0.731, "energy_above_hull_meV_per_atom": 59, "cohesive_energy_eV_per_atom": 5.23, "band_gap_eV": 0.0, "states_at_fermi_level_per_eV_per_atom": 0.54, "unenhanced_sommerfeld_coefficient_mJ_per_K2_per_mol_of_atoms": 1.27, "density_g_per_cm3": 9.3, "volume_Å3_per_atom": 17.37, "magnetic_order": "none", "formation_energy_with_spin_orbit_eV_per_atom": -0.732, "band_gap_with_spin_orbit_eV": 0.0, "states_at_fermi_level_with_spin_orbit_per_eV_per_atom": 0.53, "dimensions_of_bonding": 3, "is_polar": true, "nearest_neighbours_Å": {"Ir–Ga": 2.47, "Ga–Ga": 2.53, "Zr–Ir": 2.83, "Zr–Ga": 2.87}, "neighbours": {"Zr1": "9 Ga at 2.87 to 3.13 Å, 3 Ir (2 at 2.99 and 1 at 3.11 Å) and 4 Zr (1 at 3.29, 1 at 3.36 and 2 at 3.78 Å)", "Zr2": "3 Ir (1 at 2.83 and 2 at 3.00 Å), 9 Ga at 2.90 to 3.26 Å and 4 Zr (1 at 3.29, 1 at 3.36 and 2 at 3.78 Å)", "Ir": "4 Ga (3 at 2.47 and 1 at 2.61 Å) and 6 Zr at 2.83 to 3.11 Å", "Ga1": "3 Ga (2 at 2.53 and 1 at 2.57 Å), 1 Ir at 2.61 Å and 6 Zr at 2.92 to 3.13 Å", "Ga2": "1 Ir at 2.47 Å, 3 Ga (2 at 2.53 and 1 at 2.84 Å) and 6 Zr at 2.87 to 3.26 Å", "Ga3": "2 Ir at 2.47 Å, 2 Ga at 2.57 and 2.84 Å and 6 Zr at 2.93 to 3.11 Å"}, "lowest_mixture_of_other_formulas": [{"formula": "Zr3IrGa5", "space_group": "P-62m", "share_of_atoms": 0.75, "formation_energy_eV_per_atom": -0.742, "structure_is_by_analogy": true}, {"formula": "ZrIrGa", "space_group": "P-62m", "share_of_atoms": 0.25, "formation_energy_eV_per_atom": -0.932, "structure_is_by_analogy": true}], "energy_above_that_mixture_meV_per_atom": 59}, "notes_on_the_results": {"notes": ["No lower state came from starting with parallel or opposed spins."]}, "run_times": {"relaxation_and_ground_state": ["The learned potential PET-MAD, first guess at the structure, which DFT may not use (6 atoms): 13 s on 4 vCPUs (AMD EPYC).", "r²SCAN single point, 8 runs (6 atoms): from 15 s (288 k-points, light settings) to 35 s (900 k-points) on 4 vCPUs (Intel Xeon), summing to 3.3 min.", "r²SCAN single point, 4 runs (12 atoms, spin-polarised, light settings): from 18 s (180 k-points) to 21 s (144 k-points) on 16 vCPUs, summing to 76 s.", "r²SCAN relaxation (6 atoms, 360 k-points, 7 steps): 10 s on 16 vCPUs (AMD EPYC).", "r²SCAN single point with band energies (6 atoms, 486 k-points, bands at 578 k-points): 12 s on 16 vCPUs (AMD EPYC).", "r²SCAN single point with density of states (6 atoms, 192 k-points, 1,536-point k-mesh for the density of states): 28 s on 16 vCPUs (Intel Xeon).", "r²SCAN+SOC single point with density of states (6 atoms, 192 k-points, 1,536-point k-mesh for the density of states): 29 s on 16 vCPUs (AMD EPYC).", "Together these used 55 vCPU-minutes."]}}